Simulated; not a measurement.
{"material": "amorphous SiO₂/largely crystalline HfO₂ with an oxide layer of Ge", "family": "dipole layers between amorphous silica and largely crystalline hafnia", "design": {"dopant": "Ge", "codopant": null, "share": 50}, "added_cations_1e14_per_cm2": {"Ge": 7.26}, "method": "Learned potentials made this structure. NEP89 quenched the two films, and PET-MAD relaxed them, and then, with every mass set to 25 u, melted the middle of the stack at 5000 K, held it at 3200 K for 4.5 ps, cooled it to 1400 K in 9 ps and then to 100 K, and relaxed it. r²SCAN at 500 eV (PAW, Γ point, dipole correction) then relaxed it for up to 12 steps, towards 0.12 eV/Å. Atoms tagged 0 stayed where the potentials put them, and those tagged 2 moved as one body. The undoped stacks' and crystalline oxides' values were calculated beforehand in the DFT code, with the same PAW files. A threshold shift is the vacuum step of a blank, which is the same stack with a layer of HfO₂, less this stack's.", "check_against_measurements": "This method missed its check: for six elements, differences between mean shifts were 0.32 V off, where 0.25 was allowed and predicting no change gives 0.44. That supports a large change's direction, and not its size. The other quantities are unchecked. No measured shift was compared for Ge.", "limits": "There is no silicon channel, gate metal or fixed charge, and the layer was put at the interface by hand. The potentials have no explicit long-range electrostatics. PET-MAD's energies favour large dipoles more than r²SCAN's do, so it probably exaggerates differences between layers. The slab's free faces can set its gap. The melt's height is fixed by an assumed volume for each oxide, which the added thickness mostly repeats.", "note": "This is one small glass. Its step scatters from glass to glass by 0.6 to 1.2 V, depending on the layer, so only the mean of many is a prediction. A state's shares are as the DFT code divides it among the atoms, and another division would give other shares.", "zero_of_the_shifts": "The blank only adds HfO₂ to HfO₂, which should shift nothing, yet its vacuum step lies 0.26 ± 0.05 V from that of the stack with no layer, for an unknown cause. So the zero of these shifts is unsure by about that much, and those from the blank were mostly more negative than the measured ones.", "threshold_shift_of_all_cells_V": {"mean": 0.011, "standard_error": 0.078, "cells": 122, "mean_from_the_stack_with_no_layer": 0.277}, "r2SCAN": {"vacuum_step_hafnia_less_silica_eV": -1.423, "slab_gap_eV": 4.236, "highest_filled_state_shares": {"O": 0.95, "Si": 0.0, "Hf": 0.05, "Ge": 0.0}, "lowest_empty_state_shares": {"O": 0.5, "Si": 0.01, "Hf": 0.44, "Ge": 0.05}, "threshold_shift_V": -0.402, "largest_force_left_eV_per_angstrom": 0.118, "dopants": {"Ge": {"effective_coordination_number": 4.05, "oxygen_bond_angstrom": 1.76, "share_of_its_oxygens_on_Si": 0.19, "share_of_its_oxygens_on_Hf": 0.67}}, "Si_O_Si_bridges": 43, "oxygens_on_one_Si": 10, "O_O_bonds": 0}, "structure_from_the_learned_potentials": {"cell_angstrom": [10.5, 10.5, 29.0], "elements": "O Si O O O O O O Si Si O O O Si O O O Si O O Si O O O Si Si O Si Si Si Si O O O O O O Si Si O Si O Si O O O O O Si Si O O O Si O O O Si O O Si O Si O O Si Si O O O O O Hf O O O Hf O O O O O O O O O Hf O Hf O O O O O O O Hf O O O O O Hf O Hf O O O Hf O Hf Hf Hf O O O Hf O Hf Hf O O O Hf Hf O Hf O Hf O O Hf O O O Hf O Hf Hf Hf O Hf O O O O Ge Ge O O O Ge O O Ge Ge Ge Ge O O O O Ge O O O O O", "tags": "110000110001111101010001101100011000100010010101110001001001010101101000212111222211222212122122111221111212222212121111211221222122111112122111111111111111111111111111", "positions_angstrom": [[10.192, 1.999, 12.867], [0.628, 1.343, 9.172], [7.84, 9.416, 5.603], [8.157, 5.403, 7.392], [1.144, 0.239, 5.85], [3.814, 4.537, 5.59], [6.489, 8.666, 10.405], [6.694, 0.786, 9.676], [5.002, 1.686, 6.125], [2.759, 5.348, 6.553], [5.724, 2.92, 5.379], [1.942, 3.524, 16.05], [4.311, 10.116, 9.783], [3.031, 0.015, 10.721], [6.964, 4.403, 11.393], [5.797, 6.88, 12.485], [7.448, 3.324, 8.901], [8.386, 5.205, 11.247], [1.737, 1.59, 7.972], [2.368, 9.12, 11.255], [8.158, 5.497, 5.765], [0.932, 2.723, 5.652], [3.029, 6.828, 5.971], [9.042, 5.134, 9.757], [0.792, 8.608, 11.406], [9.995, 9.21, 8.655], [10.244, 8.574, 10.131], [0.105, 3.018, 11.645], [6.322, 9.556, 6.169], [4.019, 7.942, 6.587], [8.679, 4.283, 8.443], [5.18, 5.602, 9.969], [8.143, 6.794, 11.57], [1.177, 5.092, 6.452], [6.14, 9.698, 7.787], [0.122, 8.522, 5.607], [3.523, 1.255, 11.7], [4.744, 5.787, 8.449], [5.435, 4.437, 5.834], [9.903, 0.354, 8.705], [5.434, 4.264, 10.879], [5.652, 0.36, 5.509], [0.051, 3.935, 6.23], [3.163, 2.682, 13.827], [9.838, 3.474, 7.624], [5.223, 2.946, 9.977], [8.956, 8.503, 7.643], [1.646, 0.64, 10.179], [8.9, 0.236, 16.136], [6.267, 2.209, 9.005], [4.578, 7.365, 8.024], [5.369, 8.294, 5.755], [9.338, 4.465, 5.276], [6.904, 7.878, 11.827], [8.583, 6.984, 5.365], [2.973, 9.179, 6.496], [10.39, 2.495, 10.1], [1.333, 9.26, 6.453], [5.412, 1.902, 7.67], [1.703, 3.303, 11.71], [9.041, 8.372, 6.021], [1.007, 6.059, 16.843], [1.845, 1.586, 6.352], [7.192, 9.056, 12.921], [5.596, 4.886, 7.396], [3.163, 2.768, 12.207], [5.903, 9.865, 9.42], [3.397, 1.702, 5.942], [0.049, 9.588, 12.45], [3.217, 5.222, 8.136], [0.969, 8.95, 8.01], [6.674, 5.241, 5.135], [6.46, 7.85, 23.438], [3.76, 7.767, 17.669], [10.416, 6.111, 23.812], [3.635, 6.145, 20.212], [4.551, 4.368, 19.535], [8.841, 6.908, 15.062], [2.358, 9.608, 23.859], [5.163, 9.599, 23.808], [2.677, 4.352, 22.035], [10.457, 4.363, 21.849], [3.916, 9.916, 19.699], [9.03, 0.609, 17.671], [2.359, 6.102, 23.853], [7.933, 0.853, 22.048], [6.459, 0.851, 23.435], [7.605, 9.604, 23.865], [8.375, 2.763, 14.095], [10.464, 0.854, 21.852], [6.14, 5.639, 19.503], [10.409, 2.615, 23.803], [2.683, 0.852, 22.044], [6.915, 0.658, 19.623], [5.214, 7.844, 21.85], [7.935, 7.857, 22.054], [0.309, 0.245, 13.968], [9.542, 7.985, 17.845], [8.7, 6.529, 20.213], [5.206, 4.349, 21.842], [2.353, 2.607, 23.854], [4.36, 2.85, 15.882], [6.812, 7.278, 20.13], [1.656, 8.315, 18.934], [0.519, 4.043, 19.758], [10.465, 7.868, 21.859], [0.714, 6.007, 19.653], [7.929, 4.358, 22.042], [3.797, 6.102, 22.325], [7.6, 2.604, 23.854], [9.047, 6.107, 22.338], [1.209, 4.356, 23.432], [10.301, 7.658, 16.06], [5.212, 0.846, 21.847], [6.475, 8.076, 18.436], [5.162, 6.095, 23.804], [5.629, 6.724, 17.215], [9.448, 2.62, 20.216], [10.223, 7.804, 19.627], [5.081, 1.072, 19.348], [5.158, 2.602, 23.801], [0.98, 7.096, 12.007], [5.016, 10.492, 14.428], [1.215, 7.857, 23.442], [1.21, 0.856, 23.437], [4.243, 3.987, 11.945], [3.798, 9.603, 22.331], [7.605, 6.1, 23.863], [9.043, 2.608, 22.329], [4.554, 5.211, 14.744], [10.415, 9.615, 23.823], [3.793, 2.603, 22.324], [4.027, 2.516, 20.25], [5.786, 3.048, 18.47], [10.302, 3.743, 17.96], [3.669, 0.875, 15.536], [7.303, 2.556, 15.882], [6.455, 4.352, 23.43], [8.797, 0.839, 19.57], [9.051, 9.608, 22.343], [2.684, 7.855, 22.047], [2.493, 6.271, 18.54], [4.18, 5.321, 17.707], [5.677, 7.511, 15.371], [7.11, 5.426, 16.783], [3.472, 7.559, 13.411], [6.695, 10.341, 14.019], [3.048, 9.244, 18.309], [2.729, 10.389, 17.067], [2.114, 0.403, 14.421], [9.616, 4.298, 15.376], [1.876, 6.879, 13.516], [1.91, 5.203, 14.023], [9.499, 4.224, 12.044], [5.856, 2.546, 16.788], [0.49, 4.367, 16.504], [8.102, 5.377, 15.384], [4.902, 6.79, 13.996], [7.467, 4.56, 14.001], [9.201, 9.502, 20.241], [5.167, 0.918, 17.261], [10.064, 9.671, 15.649], [3.156, 4.139, 14.864], [7.509, 10.14, 15.581], [9.522, 1.43, 15.195], [1.165, 7.96, 14.662], [7.292, 1.333, 13.31], [2.368, 4.154, 19.08]]}, "structure_after_r2SCAN": {"cell_angstrom": [10.5, 10.5, 29.0], "elements": "O Si O O O O O O Si Si O O O Si O O O Si O O Si O O O Si Si O Si Si Si Si O O O O O O Si Si O Si O Si O O O O O Si Si O O O Si O O O Si O O Si O Si O O Si Si O O O O O Hf O O O Hf O O O O O O O O O Hf O Hf O O O O O O O Hf O O O O O Hf O Hf O O O Hf O Hf Hf Hf O O O Hf O Hf Hf O O O Hf Hf O Hf O Hf O O Hf O O O Hf O Hf Hf Hf O Hf O O O O Ge Ge O O O Ge O O Ge Ge Ge Ge O O O O Ge O O O O O", "tags": "110000110001111101010001101100011000100010010101110001001001010101101000212111222211222212122122111221111212222212121111211221222122111112122111111111111111111111111111", "positions_angstrom": [[10.234, 2.086, 12.819], [0.626, 1.354, 9.169], [7.84, 9.416, 5.603], [8.157, 5.403, 7.392], [1.144, 0.239, 5.85], [3.814, 4.537, 5.59], [6.517, 8.698, 10.389], [6.708, 0.799, 9.668], [5.002, 1.686, 6.125], [2.759, 5.348, 6.553], [5.724, 2.92, 5.379], [1.992, 3.641, 16.022], [4.323, 10.143, 9.784], [3.036, 0.042, 10.715], [7.013, 4.441, 11.371], [5.882, 6.922, 12.478], [7.448, 3.324, 8.901], [8.426, 5.268, 11.229], [1.737, 1.59, 7.972], [2.369, 9.144, 11.231], [8.158, 5.497, 5.765], [0.932, 2.723, 5.652], [3.029, 6.828, 5.971], [9.055, 5.16, 9.73], [0.791, 8.648, 11.4], [9.995, 9.21, 8.655], [10.24, 8.592, 10.131], [0.151, 3.093, 11.604], [6.322, 9.556, 6.169], [4.019, 7.942, 6.587], [8.679, 4.283, 8.443], [5.197, 5.616, 9.963], [8.198, 6.859, 11.542], [1.177, 5.092, 6.452], [6.14, 9.698, 7.787], [0.122, 8.522, 5.607], [3.529, 1.287, 11.687], [4.744, 5.787, 8.449], [5.435, 4.437, 5.834], [9.903, 0.354, 8.705], [5.477, 4.289, 10.873], [5.652, 0.36, 5.509], [0.051, 3.935, 6.23], [3.179, 2.742, 13.809], [9.838, 3.474, 7.624], [5.242, 2.969, 9.974], [8.956, 8.503, 7.643], [1.645, 0.667, 10.183], [8.967, 0.361, 16.092], [6.269, 2.215, 9.0], [4.578, 7.365, 8.024], [5.369, 8.294, 5.755], [9.338, 4.465, 5.276], [6.957, 7.941, 11.814], [8.583, 6.984, 5.365], [2.973, 9.179, 6.496], [10.409, 2.535, 10.077], [1.333, 9.26, 6.453], [5.412, 1.902, 7.67], [1.752, 3.361, 11.66], [9.041, 8.372, 6.021], [1.064, 6.201, 16.79], [1.845, 1.586, 6.352], [7.222, 9.138, 12.897], [5.596, 4.886, 7.396], [3.195, 2.809, 12.186], [5.912, 9.884, 9.415], [3.397, 1.702, 5.942], [0.072, 9.653, 12.436], [3.217, 5.222, 8.136], [0.969, 8.95, 8.01], [6.674, 5.241, 5.135], [6.538, 8.082, 23.382], [3.832, 7.992, 17.642], [10.494, 6.344, 23.755], [3.693, 6.364, 20.158], [4.601, 4.581, 19.456], [8.916, 7.037, 14.991], [2.436, 9.84, 23.802], [5.241, 9.831, 23.752], [2.755, 4.584, 21.978], [10.535, 4.595, 21.792], [3.988, 10.132, 19.683], [9.129, 0.752, 17.619], [2.437, 6.334, 23.796], [8.01, 1.085, 21.991], [6.536, 1.083, 23.378], [7.682, 9.836, 23.808], [8.408, 2.87, 14.046], [10.541, 1.086, 21.795], [6.183, 5.889, 19.396], [10.486, 2.847, 23.746], [2.76, 1.085, 21.987], [7.01, 0.938, 19.559], [5.291, 8.076, 21.793], [8.013, 8.089, 21.997], [0.355, 0.361, 13.912], [9.643, 8.185, 17.772], [8.758, 6.762, 20.152], [5.284, 4.581, 21.786], [2.43, 2.839, 23.797], [4.403, 2.981, 15.835], [6.867, 7.5, 20.081], [1.737, 8.525, 18.93], [0.582, 4.268, 19.704], [10.543, 8.101, 21.802], [0.756, 6.225, 19.58], [8.007, 4.591, 21.985], [3.875, 6.334, 22.269], [7.678, 2.836, 23.797], [9.125, 6.339, 22.281], [1.287, 4.588, 23.375], [10.367, 7.794, 15.988], [5.29, 1.078, 21.79], [6.562, 8.307, 18.395], [5.24, 6.327, 23.747], [5.7, 6.922, 17.199], [9.517, 2.843, 20.168], [10.283, 8.03, 19.562], [5.157, 1.287, 19.325], [5.236, 2.834, 23.744], [0.965, 7.14, 12.004], [5.069, 10.628, 14.406], [1.293, 8.089, 23.385], [1.287, 1.088, 23.38], [4.3, 4.006, 11.95], [3.876, 9.835, 22.274], [7.682, 6.332, 23.806], [9.12, 2.84, 22.272], [4.608, 5.292, 14.683], [10.492, 9.847, 23.766], [3.871, 2.835, 22.267], [4.098, 2.738, 20.199], [5.823, 3.253, 18.395], [10.377, 3.911, 17.921], [3.705, 1.015, 15.49], [7.34, 2.691, 15.828], [6.533, 4.584, 23.374], [8.889, 1.065, 19.51], [9.129, 9.84, 22.286], [2.761, 8.087, 21.99], [2.552, 6.496, 18.494], [4.223, 5.533, 17.641], [5.669, 7.646, 15.327], [7.174, 5.628, 16.722], [3.526, 7.589, 13.27], [6.745, 10.438, 13.993], [3.115, 9.461, 18.293], [2.758, 10.61, 17.07], [2.148, 0.485, 14.398], [9.665, 4.422, 15.345], [1.927, 6.942, 13.471], [1.959, 5.268, 13.981], [9.566, 4.309, 12.005], [5.9, 2.68, 16.738], [0.552, 4.513, 16.45], [8.164, 5.512, 15.325], [4.941, 6.871, 13.956], [7.538, 4.689, 13.944], [9.267, 9.727, 20.186], [5.224, 1.063, 17.239], [10.122, 9.796, 15.578], [3.214, 4.225, 14.831], [7.572, 10.262, 15.548], [9.564, 1.559, 15.144], [1.285, 8.039, 14.64], [7.332, 1.428, 13.272], [2.433, 4.379, 19.03]]}, "run_times": ["melt and quench of 2 cells with the learned potential PET-MAD, 64 runs (168 atoms): 2,081 to 5,471 s each on 4 vCPUs (AMD EPYC, Intel Xeon).", "r²SCAN relaxation, 127 runs (168 atoms): 105 to 749 s each on 16 vCPUs (AMD EPYC, Intel Xeon).", "HSE06 single point, 4 runs (168 atoms): 431 to 1,491 s each on 16 vCPUs (AMD EPYC, Intel Xeon)."]}